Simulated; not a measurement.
{"formula": "NdNi9In2", "space_group": "P4/mbm", "property": "orbital make-up of the electronic states", "method": {"name": "r²SCAN, with Löwdin's projections of the states", "program": "our DFT code", "known_error": "In our tests on 61 crystals, our DFT code and VASP agreed within 0.05 eV on a centre and 1 point on a share nine times in ten, but another choice of orbitals often changes a share by 10 to 60% of itself, and typically moves a centre by 0.1 eV, or by 0.3 for an early metal's d and 0.7 for a metal's p."}, "notes": ["Our DFT code projects the states on free atoms' orbitals, made orthogonal by Löwdin's method, and our own script averages over energy, so counts and shares are approximate.", "A shell's centre is the mean energy of the middle 80% of its filled states, over all its element's atoms, and its marks are the means around their 10% and 90% points. Its count includes its share of the bonds, so a formally empty shell has one too.", "Energies are from the Fermi level, and states are counted down to −12 eV, or −17 for Nd 5d, In 5s and In 5p. A shell may have gaps between its marks, so its centre is a mean and needn't be a level. Weight in a distant band can pull a mark far out, and the centre too.", "Densities of states are of both spins, and are converged to about 5%, except beside narrow peaks and in dips. Those at the Fermi level are averaged over about 0.1 eV, so beside a steep edge they take in its tail.", "The rest of the states lies in shells that aren't named, such as most elements' outer s, or in no orbital, as between the atoms. Most metals' empty p shells aren't projected on, so their neighbours' counts and shares take in part of that weight.", "The d shell of Nd is wide enough to take in part of the neighbours' states, so its weight in the filled states and at the Fermi level can be too high.", "These states are calculated without spin–orbit coupling, which would split In 5p.", "The remaining notes are on the crystal's structure and ground state.", "Nd is calculated as trivalent, with its 4f electrons held in the core, so their moment and levels are left out. Its PAW file is pslibrary's, regenerated with an added f projector that was set by agreement with VASP.", "r²SCAN can give a metal moments that are too large, or that the real one lacks, and can choose the wrong order."], "structure": {"cell": {"a": 8.19, "c": 4.877}, "sites": [["Nd", "2a", 0, 0, 0], ["Ni", "2c", 0, 0.5, 0.5], ["Ni", "8j", 0.0661, 0.2089, 0.5], ["Ni", "8k", 0.1758, 0.6758, 0.2534], ["In", "4g", 0.3759, 0.8759, 0]], "relaxed_in": "r²SCAN", "starting_structure": "a calculated one from the Materials Project"}, "values": {"filled_shells": {"Nd 5d": {"electrons_per_atom": 2.5, "centre_eV": -2.8, "lower_mark_eV": -5.7, "upper_mark_eV": -0.8}, "Ni 3d": {"electrons_per_atom": 8.8, "centre_eV": -2.07, "lower_mark_eV": -3.8, "upper_mark_eV": -0.7}, "In 5s": {"electrons_per_atom": 1.2, "centre_eV": -6.69, "lower_mark_eV": -9.1, "upper_mark_eV": -2.3}, "In 5p": {"electrons_per_atom": 2.5, "centre_eV": -3.87, "lower_mark_eV": -6.9, "upper_mark_eV": -1.1}}, "states_at_the_fermi_level_per_eV_per_atom": 0.77, "mean_states_per_eV_per_atom_in_ranges_from_the_fermi_level": {"−1.5 to 0 eV": 1.66, "−0.3 to 0 eV": 0.77, "0 to 0.3 eV": 0.96, "0 to 1.5 eV": 0.61}, "shares_at_the_fermi_level_percent": {"Ni 3d": 79, "In 5p": 6, "Nd 5d": 4, "In 5s": 1, "the rest": 11}, "states_at_the_fermi_level_per_eV_per_atom_of_its_element": {"Nd 5d": 0.34, "Ni 3d": 0.8, "In 5s": 0.061, "In 5p": 0.26}}, "ground_state": {"method": "r²SCAN", "program": "our DFT code", "energy_above_hull_meV_per_atom": 0, "magnetic_order_without_4f_moments": "antiferromagnetic"}, "notes_on_the_results": {"notes": ["Within 1.5 eV of the Fermi level the density of states, per eV and atom and averaged over about 0.1 eV, is highest (2.45) at −1.10 eV. Within 1.5 eV of the Fermi level it is lowest (0.30) at the upper end of that range."]}, "run_times": {"this_property": ["Our DFT code, r²SCAN single point with density of states (48 atoms, 100 k-points, 448-point k-mesh for the density of states, spin-polarised): 7.5 min on 16 vCPUs (AMD EPYC)."]}}